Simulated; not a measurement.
{"formula": "Y0.5Ca0.5B6", "space_group": "Pm-3m", "property": "random alloy", "of": {"alloy": "Y1-xCaxB6", "x": 0.5}, "method": {"name": "r²SCAN on a special quasirandom cell of 112 atoms, at 0 K and without the entropy of mixing", "program": "The DFT code, and icet 4.0 for the arrangement", "known_error": "We have no test on such alloys, and in our tests on eight alloys of two metals, the mixing energy missed the measured or fitted one by 17 meV per atom on average, and by 48 in Cu–Au."}, "notes": ["In our tests two codes' mixing energies differed by up to 1.3 meV per atom, which here would be 0.04 eV in the interaction parameter.", "Neither end member was found to have moments, and the cell was calculated without spin.", "The distances are means over each shared site's 24 nearest atoms."], "structure": {"cell": {"a": 4.109}, "sites": [[{"Y": 0.5, "Ca": 0.5}, "1a", 0, 0, 0], ["B", "6f", 0.2002, 0.5, 0.5]], "relaxed_in": "r²SCAN", "starting_structure": "one between the relaxed YB6 and CaB6, both begun in the structure of YB6, which is a calculated one from the Materials Project"}, "values": {"mixing_energy_meV_per_atom": -9.1, "interaction_parameter_eV_per_shared_site": -0.254, "formation_energy_eV_per_atom": -0.479, "density_g_per_cm3": 3.1, "volume_Å3_per_atom": 9.91, "volume_above_vegards_law_percent": -0.3, "mean_nearest_neighbour_distances_Å": {"Y–B": 3.02, "Ca–B": 3.02}}, "ground_state": {"method": "r²SCAN", "program": "dft", "energy_above_hull_meV_per_atom": 0}, "notes_on_the_results": {"notes": ["Among measured and predicted phases the hull is of Ca3YB24 (Cmmm), YB4 (P4/mbm) and YB12 (Fm-3m), and lies 9 meV per atom below the end members in this structure, from which the mixing energy is taken.", "The mixing energy takes the end members on the cell's own k-points, and would be −8.9 meV per atom with them on their usual meshes. In our tests on small cells of metals, the k-points left errors of up to 4 meV per atom in the mixing energy.", "The structure is the supercell's average, in YB6's symmetry, and the atoms lie up to 0.06 Å from its sites. A learned potential took the relaxation's first steps, and DFT finished it.", "The formation energy is relative to fcc Ca, hcp Y (ferromagnetic in r²SCAN, unlike the real metal; the moments lower that metal by about 40 meV per Y atom) and α-rhombohedral B.", "Another structure of this formula, one built by analogy with a form of CaSmB₁₂, in space group P4/mmm, lies 1 meV per atom below the crystal, which counts as a tie, and has nearly the same volume."]}, "run_times": {"this_property": ["r²SCAN single point, 4 runs (7 atoms): from 3 s (500 k-points, light settings) to 4 s (500 k-points, spin-polarised, light settings) on 4 vCPUs (AMD EPYC), summing to 15 s.", "r²SCAN relaxation (7 atoms, 9×9×9 k-mesh, 6 steps): 5 s on 4 vCPUs (AMD EPYC).", "r²SCAN single point with band energies (7 atoms, 686 k-points, bands at 140 k-points): 4 s on 4 vCPUs (AMD EPYC).", "The learned potential PET-MAD, first guess at the structure, which DFT may not use (7 atoms): 17 s on 4 vCPUs (AMD EPYC).", "r²SCAN single point, 6 runs (7 atoms): from 3 s (500 k-points, spin-polarised, light settings) to 8 s (12×12×12 k-mesh) on 4 vCPUs (AMD EPYC), summing to 32 s.", "r²SCAN single point (112 atoms, 108 k-points): 2.8 min on 16 vCPUs (AMD EPYC).", "r²SCAN relaxation (7 atoms, 9×9×9 k-mesh, 6 steps): 6 s on 4 vCPUs (AMD EPYC).", "r²SCAN relaxation (112 atoms, 60 k-points, 5 steps): 3.0 min on 16 vCPUs (AMD EPYC).", "r²SCAN single point with band energies, 4 runs (7 atoms, 686 k-points): from 4 s (bands at 119 k-points) to 6 s (bands at 346 k-points) on 4 vCPUs (AMD EPYC), summing to 18 s.", "The learned potential PET-MAD, relaxations of the shaken end members, with the choice of their supercell (112 atoms): 41 s on 4 vCPUs (Intel Xeon).", "icet and the learned potential PET-MAD, search for a special quasirandom structure, and its relaxation to start DFT from (112 atoms): 30 s on 4 vCPUs (Intel Xeon).", "Together these used 1.7 vCPU-hours.", "Its runs, timed or not, include those on its pure end members."]}}